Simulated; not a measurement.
{"formula": "YbBr2", "space_group": "Pbca", "property": "lattice thermal conductivity", "of": {"temperature_K": 600}, "method": {"name": "the phonons' Boltzmann equation with three-phonon, four-phonon and isotope scattering, and wave-like tunnelling between branches, on forces from r²SCAN+rVV10", "program": "The DFT code, phono3py 4.13 and FourPhonon 1.3, with our own scripts for the force constants", "known_error": "In our tests near 300 K, some in PBEsol, crystals that were too anharmonic for this method or had imaginary modes came out at 0.3 to 4 times the measured value."}, "notes": ["An element's sites are numbered in the order in which the structure lists them.", "Wavevectors q are in the reciprocal axes of the conventional cell.", "The values leave out spin–orbit coupling.", "The remaining notes are on the crystal's structure and ground state.", "A real form can lie above another if it is made at high pressure or temperature. DFT can also misrank two forms, as r²SCAN puts rutile above anatase, and hcp Co above bcc.", "r²SCAN binds trivalent Yb too weakly, by about 0.6 eV for each Yb atom beyond its usual error, and divalent YbCl₂ by 0.4, in our tests against measurement.", "r²SCAN puts ytterbium's filled 4f states too high, so the real gap may be much wider than r²SCAN's.", "With spin–orbit coupling a gap in r²SCAN+rVV10 is usually too narrow, so it needn't be nearer the real one than the gap without."], "caution": "Some of these results are doubtful; see the notes after them.", "structure": {"cell": {"a": 6.985, "b": 13.496, "c": 7.279}, "sites": [["Yb", "8c", 0.223, 0.1097, 0.0517], ["Br", "8c", 0.0068, 0.0346, 0.7316], ["Br", "8c", 0.1615, 0.7039, 0.3918]], "relaxed_in": "r²SCAN+rVV10", "starting_structure": "a calculated one from the Materials Project"}, "values": {"conductivity_W_per_m_K": null}, "ground_state": {"method": "r²SCAN+rVV10", "program": "dft", "energy_above_hull_meV_per_atom": 11, "magnetic_order": "none"}, "notes_on_the_results": {"notes": ["The conductivity isn't settled, since in displacements as large as thermal motion's at 600 K the cubic forces are 32.2% of the harmonic ones, and we trust force constants of the lattice at rest only up to 30%. Its phonons' widths are on average 7.8% of their frequencies. The fitted force constants give no imaginary phonon.", "The solution itself came to 0.54 W/(m K), as a mean over directions. That and the figures below may be far off, and count as no values. In our tests, crystals that were too anharmonic mostly came out at 0.4 to 0.9 times their measured conductivities, but CuI at 4 times. The force constants were fitted to the forces in 58 randomly displaced supercells, with Born charges found by perturbation theory with r²SCAN.", "By direction, the solution came to 0.61 W/(m K) along a, 0.42 along b and 0.61 along c.", "The heat capacity is 1.44 MJ/(m³ K). In displacements as large as classical thermal motion's, the cubic forces are 32% of the harmonic ones. The strongest bonds set that figure, which says little of a loosely held atom. Over all the modes, most of which carry little heat, the phonons' widths are on average 7.8% of their frequencies. Four-phonon collisions make 13% of the scattering of those that carry the heat.", "Half of the heat is carried by phonons below 28 cm⁻¹, and nine tenths below 85, in a spectrum that reaches 169. Half is carried by free paths of over 6.7 nm, in modes that hold 1.1% of the heat capacity. Half is carried by phonons that are faster than 1.4 km/s, and half by those that live longer than 4.6 ps. These medians follow whichever modes still carry the heat, so more scattering can raise them.", "By frequency, in steps of 20 cm⁻¹ from zero, the shares of the heat are 27, 44, 11, 6, 4 and 3%, with 4% above 120. By branch, counted from the lowest at each wavevector, the first 6 carry 21, 20, 21, 5, 5 and 2%, and the other 66 together 26%.", "These are the 8 modes with the largest shares of the heat on this mesh of 245 wavevectors, each with its number of equivalent wavevectors, its frequency, speed and lifetime, and their joint share: branch 3 at q = (0, 0, 1/7), ×2, 22 cm⁻¹, 3.2 km/s, 13 ps, 4.0%; branch 3 at q = (0, 1/5, 0), ×2, 13 cm⁻¹, 2.5 km/s, 27 ps, 3.2%; branch 3 at q = (1/7, 0, 0), ×2, 20 cm⁻¹, 2.9 km/s, 11 ps, 2.7%; branch 3 at q = (1/7, 1/5, 0), ×4, 23 cm⁻¹, 2.5 km/s, 8.2 ps, 2.4%; branch 3 at q = (0, 1/5, 1/7), ×4, 26 cm⁻¹, 2.8 km/s, 6.3 ps, 2.3%; branch 2 at q = (1/7, 1/5, 1/7), ×8, 19 cm⁻¹, 1.6 km/s, 9.7 ps, 2.2%; branch 3 at q = (1/7, 0, 1/7), ×4, 28 cm⁻¹, 2.8 km/s, 5.8 ps, 2.1%; branch 1 at q = (1/7, 1/5, 0), ×4, 13 cm⁻¹, 1.5 km/s, 18 ps, 2.0%. The modes nearest Γ also stand for the longer waves that the mesh misses, so their shares, and those of the lowest frequencies, depend on the mesh.", "It would be 10% higher without four-phonon scattering, the same with one isotope of each element, and the same by relaxation times, which treat every collision as resisting the flow. Tunnelling between modes gives 37% of it, or 0.20 W/(m K), which is left out of the shares of the heat above. Our own correction for the longest sound waves, which phono3py's mesh samples poorly, gives 9% of the conductivity. In grains of 100 nm, whose walls scatter every phonon, it is 0.50 W/(m K), or 93% as much. That includes 0.20 W/(m K) of tunnelling, which was calculated again with the walls' scattering added to the modes' widths. Of the heat in those grains, tunnelling aside, half is carried below 30 cm⁻¹ and nine tenths below 91, and the lowest three branches carry 58%. With tunnelling, the conductivity within such a grain is 0.57 W/(m K) along a, 0.38 along b and 0.56 along c. Tunnelling isn't calculated again for the mean values without four-phonon scattering and with one isotope of each element, but is held at 0.20 W/(m K).", "By the fitted force constants, the lowest optical mode at Γ is 30 cm⁻¹, moving the atoms mostly along a, with 60% of its kinetic energy on Yb and 40% on Br (31% on Br1); and the lowest mode of the waves that double the cell, at q = (0, 1/2, 0), is 17 cm⁻¹, moving the atoms mostly along a, with 54% of its kinetic energy on Yb and 46% on Br (23% on Br1 and 23% on Br2). Under 40 cm⁻¹ the fit can be off by tens of cm⁻¹, and can hide a weak instability. A mode can be low because its atoms are heavy, so these shares needn't show which atom is held most loosely.", "At 600 K its phonons are strongly damped. Heat then also shifts their frequencies, which is left out, and can change the value by a third or more.", "A separate calculation of its harmonic spectrum, by frozen waves, found no imaginary mode at its own wavevectors.", "The remaining notes are on the crystal's structure and ground state.", "The crystal lies 11 meV per atom above another structure of this formula, one built by analogy with a form of YbI₂, in space group P-3m1.", "The ground state's band edges weren't searched for again with spin–orbit coupling, so its gap with that may be too wide."]}, "run_times": {"this_property": ["Drawing of randomly displaced supercells: 2 s on 4 vCPUs (AMD EPYC).", "r²SCAN+rVV10 single point, 62 runs: from 17 s (72 atoms, 4 k-points) to 3.0 min (120 atoms, 8 k-points) on 16 vCPUs, summing to 72 min.", "r²SCAN DFPT permittivity and Born charges with their ground state (24 atoms, 36 k-points, 144-point k-mesh for the field's response in a reduced basis): 7.0 min on 16 vCPUs (AMD EPYC).", "phono3py and FourPhonon, phonon Boltzmann transport with three-phonon scattering and randomly sampled four-phonon processes, after a fit of force constants to given forces (24 atoms, 245 three-phonon q-points): 5.3 min on 16 vCPUs (AMD EPYC).", "Together these used 22 vCPU-hours."]}}